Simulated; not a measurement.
{"step": "cyclo[C(CHCH2)CHCH(O)CHCHCH]* → cyclo[C(CCH2)CHCH(O)CHCHCH]* + H*", "face": "Mo(111)", "about": "Part of a network of reactions for the thermal atomic layer deposition of Mo on itself. The slab was cut from the crystal at rev-vdW-DF2's lattice (a = 3.149 Å), and is 9.7 Å thick, with its lowest 50% of atoms held. In rev-vdW-DF2 its surface energy is 8% above that of the lowest face that was tried, (110). In rev-vdW-DF2's tests of this slab with Cl, CO and an adatom, a finer k-mesh than the energies' moved an energy of adsorption by up to 0.03 eV (1.5%), a wider cell (where the site was the same) by 0.010 eV (0.6%), and more held layers by 0.06 eV (3.7%), where the percentages are of those energies' mean size.", "method": "Plane-wave PAW DFT in our DFT code. rev-vdW-DF2 made the structures and vibrations, from starts that learned potentials proposed, and r²SCAN+rVV10, optB88-vdW and RPBE are single points on those structures. optB88-vdW is close kin to rev-vdW-DF2, so their agreement shows little, and RPBE has no dispersion, so it binds large fragments too weakly. A star marks what is adsorbed. Each fragment is alone in its cell on a clean face, where a film that grows is crowded and rough. Energies are electronic, with no zero-point energy unless they say so. The slab is Mo84, with its lowest 42 atoms held, in a cell of 1.20 nm² by 25 Å, with a dipole correction. Its k-mesh is 2×2 shifted for structures and 3×3 shifted for energies, which are extrapolated from a Gaussian smearing of 0.2 eV. Each energy had a search for lower electronic states. rev-vdW-DF2's also tested for a magnet, and the other methods have spin only where it found one. Wavenumbers are with the slab held still, so by the reduced mass the stretch of a bond to one of its atoms is too low, by up to about half where that atom is much the lighter. Reactants and products are each at their lowest found, and apart, from runs that aren't among those timed here. Atoms count as bonded within 1.22 times the sum of their covalent radii plus 0.1 Å, and hollows of different stacking aren't told apart.", "search": "The learned potential PET-MAD began 18 scans and 40 guesses with the bonds half made, and refined the lowest, which it also tried at 24 other places. Another learned potential climbed from 32 copies of the lowest tops. DFT tried 2 of the lowest paths, and a lower one may exist. Moves between sites and conformers are taken to be faster than the step. One calculator jumped between all these structures, which is the likely cause of any warning on its trajectory's energy.", "known_errors": ["Against 15 barriers of small molecules on Ru, Rh, Ir and NiAl, derived from measurements (three are those of functionals that match molecular beams, one of them RPBE), the mean absolute error was 0.41 eV (46% of the mean size) in rev-vdW-DF2, 0.50 (55%) in r²SCAN+rVV10, 0.35 (39%) in optB88-vdW and 0.16 (18%) in RPBE. On average rev-vdW-DF2 put the 7 from the gas 0.56 eV (77%) too low, the 5 splittings on the surface 0.29 eV (31%) too low and the 3 recombinations 0.28 eV (22%) too high. In rev-vdW-DF2, 29 differences between them of over 0.2 eV (0.87 on average) were 58% off, and 86% had the right sign. So rev-vdW-DF2 missed our pass mark (0.2 eV and 25%, with differences under 50% off and 85% right in sign). RPBE met it. Trends between faces are barely tested. No measured case had a halogen, a precursor or a large ligand, or was on Mo or a silicide.", "A random 162 steps were searched again on PET-MAD alone, about three times as hard and from another seed. In rev-vdW-DF2 its top was over 0.1 eV lower (about 14% of a typical barrier) in 24, and that much higher in 11. Only 10 of the lower ones were converged saddles that lead to the products, and those were at most 0.5 eV lower.", "As a test of the program alone, VASP made r²SCAN+rVV10 single points on the same structures for 1099 steps of smaller fragments without spin. Its barriers differed from our DFT code's by a mean 0.004 eV (0.6% of their mean size), and by at most 0.03."], "outcome": "The top is a saddle that was converged on DFT's forces, with a negative curvature along its mode. DFT relaxations from its two sides gave the structures before and after it. Those could stop at 0.05 eV/Å, so either may be a shelf and no true minimum.", "top_above_the_reactants_eV": {"rev-vdW-DF2": 0.79, "r²SCAN+rVV10": 0.84, "optB88-vdW": 0.87, "RPBE": 0.84, "range": "0.08 eV, 10% of their mean size (0.08 eV without RPBE)"}, "reaction_energy_eV": {"rev-vdW-DF2": 0.07, "r²SCAN+rVV10": 0.1, "optB88-vdW": 0.08, "RPBE": 0.06, "range": "0.04 eV, of values near zero (0.03 eV without RPBE)", "signs": "agree"}, "rates": {"about": "By transition-state theory, at kT/h over the highest in free energy of the top and the two sides, with no tunnelling, diffusion or count of equivalent paths. Where two fragments meet, a constant is per site, and is to be multiplied by both coverages. The adsorbate's atoms vibrate harmonically on a rigid slab, with imaginary modes and those under 50 cm⁻¹ raised to that, which understates the entropy of what is loosely bound.", "°C": [200, 300, 400], "forward": {"rev-vdW-DF2_zero_point_change_to_the_top_eV": -0.17, "rev-vdW-DF2_prefactor_over_the_top_at_300_°C_per_s": "6.7e+12", "log10_rate_constant_per_s": {"rev-vdW-DF2": [6.2, 7.4, 8.3], "r²SCAN+rVV10": [5.7, 7.0, 7.9], "optB88-vdW": [5.4, 6.7, 7.7], "RPBE": [5.6, 6.9, 7.9], "range": [0.8, 0.7, 0.6], "range_without_RPBE": [0.8, 0.7, 0.6]}}, "backward": {"rev-vdW-DF2_zero_point_change_to_the_top_eV": -0.1, "rev-vdW-DF2_prefactor_over_the_top_at_300_°C_per_s": "6.5e+12", "log10_rate_constant_per_s": {"rev-vdW-DF2": [6.1, 7.3, 8.2], "r²SCAN+rVV10": [5.9, 7.2, 8.1], "optB88-vdW": [5.4, 6.8, 7.7], "RPBE": [5.5, 6.8, 7.7], "range": [0.7, 0.5, 0.5], "range_without_RPBE": [0.7, 0.5, 0.5]}}}, "in_rev-vdW-DF2": {"apart": {"cyclo[C(CHCH2)CHCH(O)CHCHCH]*": "C to 2 Mo (×2); C to 1 Mo (×5); O to 2 Mo", "cyclo[C(CCH2)CHCH(O)CHCHCH]*": "C to 2 Mo (×2); C to 1 Mo (×5); O to 2 Mo", "H*": "H to 2 Mo"}, "along_the_path": {"before": {"eV_against_the_top_on_the_structures_mesh": -0.79, "parting_C4–H5_Å": 1.11, "bonded": "C to 2 Mo (×2); C to 1 Mo (×5); O to 2 Mo"}, "top": {"eV_against_the_top_on_the_structures_mesh": 0.0, "parting_C4–H5_Å": 1.64, "bonded": "C to 2 Mo (×2); H to 1 Mo (×2); C to 1 Mo (×5); O to 2 Mo"}, "after": {"eV_against_the_top_on_the_structures_mesh": -0.67, "parting_C4–H5_Å": 2.84, "bonded": "C to 2 Mo (×2); H to 1 Mo; H to 2 Mo; C to 1 Mo (×5); O to 2 Mo"}}, "at_the_top": {"bonds_to_the_slab_Å": {"C1–Mo(s)": [2.3, 2.43], "H3–Mo(s)": [2.11], "C4–Mo(s)": [2.11, 2.38], "H5–Mo(s)": [1.84], "C6–Mo(s)": [2.45], "C7–Mo(s)": [2.35], "C9–Mo(s)": [2.47], "C11–Mo(s)": [2.21], "O15–Mo(s)": [2.13, 2.16], "C16–Mo(s)": [2.29]}, "own_bonds_Å": {"C1–C4": 1.42, "C4–C6": 1.44, "C6–C7": 1.43, "C7–C9": 1.45, "C9–C11": 1.44, "C11–C13": 1.51, "C13–O15": 1.48, "C6–C16": 1.46, "C13–C16": 1.52}, "bader_charge_e": -2.25, "bader_charges_e": {"C1": -0.33, "C4": -0.37, "C6": -0.05, "C7": -0.2, "C9": -0.17, "C11": -0.23, "C13": 0.44, "O15": -1.06, "C16": -0.25}, "work_function_eV": {"clean": 4.27, "with_it": 3.9}, "d_band_centre_of_the_bonded_atoms_when_clean_eV": -0.13, "largest_move_of_a_slab_atom_Å": 0.16, "wavenumbers_cm-1": "1125i 124 156 204 218 265 282 316 340 379 418 441 445 464 496 518 535 564 591 661 673 701 724 772 810 835 868 933 952 955 1072 1087 1102 1127 1208 1237 1242 1286 1313 1319 1371 1384 1393 1506 2528 2862 2902 2932 2959 2983 3042", "structure_Å": "C1 0.00 0.00 1.60; H2 0.62 -0.43 2.40; H3 0.01 1.14 1.60; C4 -1.33 -0.50 1.48; H5 -2.33 0.76 1.16; C6 -1.75 -1.82 1.88; C7 -3.16 -2.07 1.91; H8 -3.82 -1.27 2.29; C9 -3.65 -3.43 1.98; H10 -4.66 -3.57 2.38; C11 -2.73 -4.54 2.03; H12 -3.12 -5.43 2.57; C13 -1.25 -4.32 2.21; H14 -0.96 -4.66 3.23; O15 -0.44 -5.15 1.30; C16 -0.77 -2.90 1.93; H17 0.10 -2.62 2.56; Mo(s) -0.27 -1.09 -0.56; Mo(s) 1.43 0.91 0.05; Mo(s) -2.90 -0.62 0.08; Mo(s) -3.67 -5.02 0.08; Mo(s) -1.15 -5.48 -0.67; Mo(s) 0.46 -3.58 0.12"}}, "run_times": ["a search for a fragment's poses with the learned potential PET-MAD (101 atoms): 671 s on 16 vCPUs (AMD EPYC).", "a search for a step's saddles with the learned potential PET-MAD (101 atoms): 1,200 s on 16 vCPUs (Intel Xeon).", "rev-vdW-DF2 search for a saddle and its ends in our DFT code, with the learned potential PET-MAD choosing the steps (101 atoms): 884 s on 16 vCPUs (AMD EPYC).", "rev-vdW-DF2 relaxation of a slab in our DFT code (84 atoms): 71 s on 16 vCPUs (Intel Xeon).", "rev-vdW-DF2 single point on a slab in our DFT code, with a search for lower electronic states, 3 runs (84 to 101 atoms): 55 to 929 s each on 16 vCPUs (AMD EPYC, Intel Xeon).", "r²SCAN+rVV10 single point on a slab in our DFT code, with a search for lower electronic states, 2 runs (84 to 101 atoms): 183 to 363 s each on 16 vCPUs (AMD EPYC).", "optB88-vdW single point on a slab in our DFT code, with a search for lower electronic states, 2 runs (84 to 101 atoms): 81 to 170 s each on 16 vCPUs (Intel Xeon).", "RPBE single point on a slab in our DFT code, with a search for lower electronic states, 2 runs (84 to 101 atoms): 140 to 168 s each on 16 vCPUs (Intel Xeon).", "searches for saddles and their ends with a learned potential, and not DFT (101 atoms): 23 s on one shared H100.", "rev-vdW-DF2 force constants of an adsorbate by finite differences in our DFT code, 3 runs (101 atoms): 949 to 1,775 s each on 16 vCPUs (AMD EPYC, Intel Xeon)."]}